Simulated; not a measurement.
{"formula": "YScPd14", "space_group": "P4/mmm", "property": "optical response and colour of a metal", "method": {"name": "r²SCAN", "program": "dft", "known_error": "In our tests on 21 metals, its reflectance near 633 nm missed the measured one by 4 percentage points in the median, but by 19 to 28 in copper, TiN and AuAl₂, and in an earlier test by 38 in VN."}, "notes": ["The spectrum is that of independent particles, without local fields or spin–orbit coupling. The free electrons' damping isn't calculated, but taken as 0.1 eV. The transitions between bands are smeared by 0.1 eV, and their lifetimes, which would smooth peaks and dips, are left out.", "A reflectance is a flat surface's at normal incidence, and the colour is that of its mirror reflection in daylight. They and ε are means over polarisations. The film is free-standing and has that mean ε, and the sunlight is AM1.5G. The sphere is far smaller than the wavelength, and a value for a range is a mean over photon energy. The dip is the lowest clear local minimum from 390 to 750 nm, and its place is only rough.", "The lowest plasmon is taken as the first energy at which ε₁ rises through zero with an ε₂ under 2, or under 5 if that zero is sharp. The strongest peak of energy loss can lie far higher. Over 8 eV ε₁ often grazes zero, so the plasmon can be many eV wide, and another zero could have counted. Its energy hasn't been tested against measurement."], "structure": {"cell": {"a": 5.621, "c": 7.948}, "sites": [["Y", "1a", 0, 0, 0], ["Sc", "1c", 0.5, 0.5, 0], ["Pd", "1b", 0, 0, 0.5], ["Pd", "1d", 0.5, 0.5, 0.5], ["Pd", "2e", 0, 0.5, 0.5], ["Pd", "2f", 0, 0.5, 0], ["Pd", "8r", 0.253, 0.253, 0.2545]], "relaxed_in": "r²SCAN", "starting_structure": "a calculated one from the Alexandria database"}, "values": {"unscreened_plasma_energy_of_free_electrons_eV": 3.92, "least_unscreened_plasma_energy_over_polarisations_eV": 3.39, "polarisation_of_plasmon_and_onset": "across c", "lowest_plasmon_eV": 8.47, "interband_onset_eV": null, "reflectance_percent": {"450 nm": 59, "550 nm": 52, "633 nm": 56, "650 nm": 56}, "permittivity_at_633_nm": {"ε1": -2.8, "ε2": 19}, "dip_in_reflectance": {"wavelength_nm": 550, "reflectance_percent": 52}, "interband_ε2": {"0.5 eV": 78, "0.75 eV": 62, "1 eV": 43, "1.25 eV": 29, "1.5 eV": 22, "2 eV": 18, "3 eV": 13, "5 eV": 6.6}, "plasmonic_quality_−ε1/ε2_at_633_nm": 0.15, "colour_CIELAB": {"L*": 78, "a*": 3, "b*": -5, "C*": 6}, "sunlight_absorbed_by_an_opaque_piece_percent": 37, "daylight_through_a_10_nm_film_percent": 24, "width_of_hyperbolic_range_eV": 0.0, "absorption_of_a_small_sphere_in_water_um2_per_um3": {"400 to 700 nm": 15, "700 to 1350 nm": 5.1}, "mean_interband_ε2_from_800_to_2500_nm": 45}, "ground_state": {"method": "r²SCAN", "program": "dft", "energy_above_hull_meV_per_atom": 28, "magnetic_order": "none"}, "notes_on_the_results": {"notes": ["The free electrons' plasma energy is 3.92 eV (4.2 across c and 3.4 along c). The plasmon is given for light polarised across c, where the crystal conducts best. With the transitions between bands, the lowest plasmon lies at 8.47 eV, where that polarisation's ε₁ rises through zero and ε₂, with the free electrons' part, is 1.7.", "For light polarised across c, the ε₂ of the transitions between bands is already over 1 at 0.3 eV, the lowest energy that is looked at, so no onset is given. A clear window, in which it stays under 1 just above the plasmon, is looked for only where the plasmon lies under 5 eV.", "At 633 nm, depending on the polarisation, it reflects 57% across c and 54% along c, a contrast of 2 points by the unrounded values.", "The absorption of a small sphere of it in water has no strong, clear peak between 0.5 and 5 eV, but rises to 82 μm² per μm³ by 5 eV. The sphere's plasmon needs ε₁ near −3.5 and a small ε₂.", "From 1.96 eV to 2.46 eV, ε₁ is negative for one polarisation and positive for another. But to count as hyperbolic it has to be larger in size than ε₂ in both, and no such range is 0.05 eV wide. Within that stretch it comes nearest at 2.19 eV, where ε is −1.4 + 16i across c and 1.7 + 20i along c."]}, "run_times": {"this_property": ["r²SCAN single point with independent-particle optics (16 atoms, 256 k-points, 294 bands, k·p interpolation between the k-points): 6.6 min on 4 vCPUs (Intel Xeon)."]}}